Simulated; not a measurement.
{"formula": "RbNiInCl6", "space_group": "P312", "property": "magnetic ground state among collinear orders", "method": {"name": "r²SCAN+U+rVV10 (U = 2.4 eV on Ni)", "program": "dft", "known_error": "On oxides and halides with a U in our tests, it told rightly whether a magnet has a net moment or is an antiferromagnet in 158 of 184, missed measured ordered moments by 0.3 μB on average, and gave an order to 10 of 11 that really have none. Its competing phases and elements may have used any of our builds. Put on one zero, their energies agreed within 0.13 meV per atom in nine of ten, but about one magnetic run in fifty ended in another state."}, "notes": ["The moments are spins alone, and a site's is that within a sphere whose radius is about 0.4 of its atom's shortest bond.", "In our tests on five chlorides and bromides, the gap in r²SCAN with a U was up to 1.5 eV too narrow."], "caution": "Some of these results are doubtful; see the notes after them.", "structure": {"cell": {"a": 6.369, "c": 7.298}, "sites": [["Rb", "1a", 0, 0, 0], ["Ni", "1d", "1/3", "2/3", 0.5], ["In", "1f", "2/3", "1/3", 0.5], ["Cl", "6l", 0.0128, 0.3717, 0.6928]], "relaxed_in": "r²SCAN+U+rVV10 (U = 2.4 eV on Ni)", "starting_structure": "a calculated one from the Alexandria database"}, "values": {"magnetic_order": "ferromagnetic", "kind_of_order_is_decided_in_this_method": false, "net_moment_μB_per_formula_unit": 2.0, "magnetisation_T": 0.091, "site_moments_μB": {"Ni": 1.69, "Cl": 0.04}, "list_of_orders": [{"order": "spins opposed in 2/3 of the Ni–Ni pairs at 6.37 Å and none at 7.30 Å", "energy_meV_per_magnetic_atom": -0.1}, {"order": "spins opposed in 2/3 of the Ni–Ni pairs at 6.37 Å and all at 7.30 Å", "energy_meV_per_magnetic_atom": 0.0}, {"order": "spins opposed in none of the Ni–Ni pairs at 6.37 Å and all at 7.30 Å", "energy_meV_per_magnetic_atom": 0.0}, {"order": "parallel spins", "energy_meV_per_magnetic_atom": 0}]}, "ground_state": {"method": "r²SCAN+U+rVV10", "program": "dft", "energy_above_hull_meV_per_atom": 25}, "notes_on_the_results": {"notes": ["By their coarse meshes of k-points, the list's energies can be several meV off.", "The lowest orders that were compared lie within 1 meV per magnetic atom of each other, so in this method the crystal would order only below about 10 K, if at all, unless other pairs of spins couple more strongly.", "The magnetic order is undecided, since the lowest states are too close to rank with confidence. One of them has opposed spins and no net moment, and the values are for another.", "This is the lowest state found from five collinear starts. The list's distances and energies, per Ni, are from rougher runs with fewer k-points, on the structure relaxed from parallel spins. With the full k-points, and relaxed only where that promised a gain, the best other state lies within 0.1 meV per Ni of it. The gap depends on the order: in r²SCAN+U+rVV10 and on the same k-points, another state, with opposed spins and no net moment, has a gap that is 0.06 eV wider. The list leaves out the state without moments, which lies at +2401."]}}